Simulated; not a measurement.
{"formula": "Cr3Ni12Zn", "space_group": "P4/mmm", "property": "orbital make-up of the electronic states", "method": {"name": "r²SCAN, with Löwdin's projections of the states", "program": "our DFT code", "known_error": "In our tests on 61 crystals, our DFT code and VASP agreed within 0.05 eV on a centre and 1 point on a share nine times in ten, but another choice of orbitals often changes a share by 10 to 60% of itself, and typically moves a centre by 0.1 eV, or by 0.3 for an early metal's d and 0.7 for a metal's p."}, "notes": ["Our DFT code projects the states on free atoms' orbitals, made orthogonal by Löwdin's method, and our own script averages over energy, so counts and shares are approximate.", "A shell's centre is the mean energy of the middle 80% of its filled states, over all its element's atoms, and its marks are the means around their 10% and 90% points. Its count includes its share of the bonds, so a formally empty shell has one too.", "In our tests against measurement (in arXiv:1505.05245 and arXiv:2007.11150), r²SCAN put the d states of Zn and Cd 1.6 to 3.2 eV too high.", "Energies are from the Fermi level, and states are counted down to −12 eV, or −17 for Cr 3d and Zn 3d. A shell may have gaps between its marks, so its centre is a mean and needn't be a level. Weight in a distant band can pull a mark far out, and the centre too.", "Densities of states are of both spins, and are converged to about 5%, except beside narrow peaks and in dips. Those at the Fermi level are averaged over about 0.1 eV, so beside a steep edge they take in its tail.", "The rest of the states lies in shells that aren't named, such as most elements' outer s, or in no orbital, as between the atoms. Most metals' empty p shells aren't projected on, so their neighbours' counts and shares take in part of that weight.", "The remaining notes are on the crystal's structure and ground state.", "r²SCAN puts the magnetic metals Cr, Fe and Co too low in energy beside many of their compounds, so one that has been made can seem unstable, most of all where that element is among its competing phases.", "r²SCAN can give a metal moments that are too large, or that the real one lacks, and can choose the wrong order."], "structure": {"cell": {"a": 3.526, "c": 14.116}, "sites": [["Cr", "1a", 0, 0, 0], ["Cr", "2g", 0, 0, 0.2504], ["Ni", "1c", 0.5, 0.5, 0], ["Ni", "1d", 0.5, 0.5, 0.5], ["Ni", "2h", 0.5, 0.5, 0.2506], ["Ni", "4i", 0, 0.5, 0.1257], ["Ni", "4i", 0, 0.5, 0.3746], ["Zn", "1b", 0, 0, 0.5]], "relaxed_in": "r²SCAN", "starting_structure": "a calculated one from the Alexandria database"}, "values": {"filled_shells": {"Cr 3d": {"electrons_per_atom": 5.1, "centre_eV": -2.48, "lower_mark_eV": -4.6, "upper_mark_eV": -0.4}, "Ni 3d": {"electrons_per_atom": 8.8, "centre_eV": -2.12, "lower_mark_eV": -3.9, "upper_mark_eV": -0.6}, "Zn 3d": {"electrons_per_atom": 10.0, "centre_eV": -7.34, "lower_mark_eV": -7.5, "upper_mark_eV": -6.5}}, "states_at_the_fermi_level_per_eV_per_atom": 0.94, "mean_states_per_eV_per_atom_in_ranges_from_the_fermi_level": {"−1.5 to 0 eV": 1.73, "−0.3 to 0 eV": 1.1, "0 to 0.3 eV": 0.89, "0 to 1.5 eV": 0.7}, "shares_at_the_fermi_level_percent": {"Ni 3d": 73, "Cr 3d": 21, "the rest": 5}, "states_at_the_fermi_level_per_eV_per_atom_of_its_element": {"Cr 3d": 1.08, "Ni 3d": 0.92, "Zn 3d": 0.011}}, "ground_state": {"method": "r²SCAN", "program": "our DFT code", "energy_above_hull_meV_per_atom": 15, "magnetic_order": "ferrimagnetic"}, "notes_on_the_results": {"notes": ["Within 1.5 eV of the Fermi level the density of states, per eV and atom and averaged over about 0.1 eV, is highest (2.50) at the lower end of that range. Within 1.5 eV of the Fermi level it is lowest (0.41) at +0.80 eV."]}, "run_times": {"this_property": ["Our DFT code, r²SCAN single point with density of states (16 atoms, 300 k-points, 1,805-point k-mesh for the density of states, spin-polarised): 98 s on 16 vCPUs (Intel Xeon)."]}}